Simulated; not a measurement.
{"formula": "Hf5Ge3", "space_group": "P6_3/mcm", "property": "phonon-limited electrical resistivity", "method": {"name": "Harmonic phonons and their coupling to the electrons by linear response in r²SCAN, without spin–orbit coupling, and then the Boltzmann equation, whose result our own script scales to the converged plasma energy", "program": "dft", "known_error": "In our tests it gave 0.35 to 1.6 times the measured resistivities of 37 compounds, and typically 0.85 times."}, "notes": ["The mesh of phonons stands for a supercell 11 Å wide. The electrons' smearing of 0.4 eV, with which the phonons were calculated, can hide a weak charge-density wave. For the sums over the Fermi surface, the phonons and their coupling were interpolated onto a much denser mesh.", "The resistivity that is given without an axis is the inverse of the conductivity's mean over directions, the mean free path is a mean too, and the plasma energy a root mean square.", "In our tests on 20 superconductors, λ in r²SCAN was typically 1.5 times the value inferred from experiment."], "caution": "Some of these results are doubtful; see the notes after them.", "structure": {"cell": {"a": 7.96, "c": 5.53}, "sites": [["Hf", "4d", "1/3", "2/3", 0], ["Hf", "6g", 0.2525, 0, 0.25], ["Ge", "6g", 0.6109, 0, 0.25]], "relaxed_in": "r²SCAN", "starting_structure": "a calculated one from the Materials Project"}, "values": {"resistivity_300K_microohm_cm": 37, "resistivity_by_axis_300K_microohm_cm": {"a": 53, "c": 23}, "resistivity_rise_300K_percent_per_K": 0.35, "resistivity_77K_microohm_cm": 6.6, "resistivity_of_8nm_wire_along_best_of_three_axes_300K_microohm_cm": 31, "current_weighted_mean_free_path_300K_nm": 6.6, "drude_lifetime_300K_fs": 14, "electronic_thermal_conductivity_by_wiedemann_franz_300K_W_per_m_K": 20, "plasma_energy_eV": 3.1, "plasma_energy_by_axis_eV": {"a": 2.6, "c": 3.9}, "root_mean_square_fermi_speed_1e6_m_per_s": 0.44, "states_of_both_spins_at_fermi_level_per_eV_per_atom": 0.35, "electron_phonon_coupling_lambda": 0.28, "transport_electron_phonon_coupling": 0.29, "phonon_energy_below_which_half_of_the_transport_coupling_lies_meV": 13, "phonon_energy_below_which_half_of_the_resistivity_at_77K_lies_meV": 12}, "measured": ["Measured: resistivity 127.7 μΩ cm.", "Measured: resistivity 190 μΩ cm (polycrystal, 293 K, four-probe)."], "ground_state": {"method": "r²SCAN", "program": "dft", "energy_above_hull_meV_per_atom": 8, "magnetic_order": "none"}, "notes_on_the_results": {"notes": ["The density of states is averaged over much less than 0.1 eV, and a mean over that range differs from it.", "In μΩ cm, the resistivity is 1207 times the transport coupling, λ_tr, over the square of the plasma energy in eV, times 0.97 for how fully 300 K excites the phonons, and times 1.03 for the rest: the current favours the states that scatter least, and the bands change within kT of the Fermi level. The rise with temperature and the value at 77 K are by Ziman's formula, which at 77 K lay 10 to 80% above the full Boltzmann equation in our tests.", "The wire is a square one along c, the best of three directions at right angles, whose walls scatter every electron diffusely. Wires in other directions may differ: in our two tests on cubic metals, they gave up to 7% more in NiAl, and about twice as much in ReO₃.", "The mean free path isn't scaled to the converged plasma energy, and its convergence with the mesh for the Fermi surface wasn't checked. With an eighth of the points on the mesh for the Fermi surface, the resistivity comes out within 1%, and the wire's differs by 1%. The full mesh's density of states is within 3% of the converged one. The phonons' own mesh wasn't refined."]}, "run_times": {"this_property": ["r²SCAN single point, 2 runs (16 atoms): 12 s (36 k-points) and 37 s (441 k-points) on 4 vCPUs (AMD EPYC).", "r²SCAN relaxation (16 atoms, 175 k-points, 2 steps): 11 s on 16 vCPUs (AMD EPYC).", "r²SCAN DFPT electron–phonon coupling with its ground state, Boltzmann resistivity and Eliashberg equations (16 atoms, 6×6×6 k-mesh, 2×2×2 q-mesh, 16×16×16 fine k- and q-mesh): 26 min on 60 vCPUs (Intel Xeon).", "Together these used 26 vCPU-hours."]}}